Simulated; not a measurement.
{"formula": "Ba2LaNbO6", "space_group": "P2_1/c", "property": "electric field gradients and quadrupole couplings", "method": {"name": "r²SCAN", "program": "dft", "known_error": "In our tests on 74 crystals, 83 quadrupole couplings of various elements lay typically 10% from the measured ones, and within 25% four times in five, though small ones can be far off."}, "notes": ["The gradients are for atoms at rest. Vzz is the tensor's principal value of largest size. A coupling is the size of eQVzz/h, for the isotope's tabulated quadrupole moment Q (Stone, IAEA, INDC(NDS)-0833, 2021). A site's number counts its element's sites in the structure's order.", "The remaining notes are on the crystal's structure and ground state.", "In a wide-gap oxide of Ti, V, Nb, Ta, Mo or W, the gap in r²SCAN is typically 0 to 15% below the measured edge of absorption, by our tests."], "caution": "Some of these results are doubtful; see the notes after them.", "structure": {"cell": {"a": 6.163, "b": 6.097, "c": 10.537, "beta": 125.14}, "sites": [["Ba", "4e", 0.2585, 0.0098, 0.7519], ["La", "2a", 0, 0, 0], ["Nb", "2d", 0.5, 0, 0.5], ["O", "4e", 0.2022, 0.0065, 0.2736], ["O", "4e", 0.3017, 0.7186, 0.0389], ["O", "4e", 0.3266, 0.2433, 0.5395]], "relaxed_in": "r²SCAN", "starting_structure": "a calculated one from the Alexandria database"}, "values": {"sites": {"Ba": {"Vzz_1e21_V_per_m2": -6.59, "asymmetry": 0.52, "isotope": "137Ba", "quadrupole_coupling_size_MHz": 37.6, "highest_NQR_line_MHz": 19.6}, "La": {"Vzz_1e21_V_per_m2": -4.84, "asymmetry": 0.68, "isotope": "139La", "quadrupole_coupling_size_MHz": 24.1, "highest_NQR_line_MHz": 4.92}, "Nb": {"Vzz_1e21_V_per_m2": -0.83, "asymmetry": 0.98, "isotope": "93Nb", "quadrupole_coupling_size_MHz": 6.38, "highest_NQR_line_MHz": 0.977}, "O1": {"Vzz_1e21_V_per_m2": -1.32, "asymmetry": 0.9, "isotope": "17O", "quadrupole_coupling_size_MHz": 0.817, "highest_NQR_line_MHz": 0.219}, "O2": {"Vzz_1e21_V_per_m2": -1.46, "asymmetry": 0.35, "isotope": "17O", "quadrupole_coupling_size_MHz": 0.905, "highest_NQR_line_MHz": 0.265}, "O3": {"Vzz_1e21_V_per_m2": -1.35, "asymmetry": 0.56, "isotope": "17O", "quadrupole_coupling_size_MHz": 0.834, "highest_NQR_line_MHz": 0.237}}}, "ground_state": {"method": "r²SCAN", "program": "dft", "energy_above_hull_meV_per_atom": 0, "magnetic_order": "none"}, "notes_on_the_results": {"notes": ["By Löwdin's projections, Nb's d orbitals hold 3.03 electrons, and dxy + dx²−y² − (dxz + dyz)/2 − dz² is 0.00, with z along the axis of Vzz. These counts move charge from anions to cations, so they compare only between sites with like neighbours, and to about 0.03 electron. A positive imbalance makes Vzz more positive, but uneven p orbitals, which aren't counted, often outweigh it.", "Where the asymmetry is near 1, Vzz's sign and axis say little."]}, "run_times": {"this_property": ["r²SCAN single point with electric field gradients (20 atoms, 108 k-points): 10 s on 16 vCPUs (AMD EPYC).", "r²SCAN single point (20 atoms, 108 k-points): 13 s on 16 vCPUs (AMD EPYC).", "Together these used 6.1 vCPU-minutes."]}}